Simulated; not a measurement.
{"formula": "MnV(P2O7)2", "space_group": "P1", "property": "electronic permittivity and Born charges", "method": {"name": "HSE06 perturbation theory, with the ions held, on the structure from r²SCAN+U (U = 1.7 eV on Mn and 1 eV on V), in its magnetic order", "program": "dft", "known_error": "In our tests of HSE06 on 15 magnetic insulators, beside four in which it gave no value or didn't finish, the electronic permittivity was typically 6% from the measured one, and no crystal's mean error was much over 10%, except in two compounds of Eu, whose values were 20 and 51% too high."}, "notes": ["The indices and the reflectance, at normal incidence, hold well below the gap and above the vibrations, and the polarisability is by Clausius and Mossotti's relation. A single permittivity is a mean over directions, and the single index and the reflectance follow from the mean electronic permittivity. The principal indices are listed lowest first, and the birefringence is their spread.", "Tensors have x along a and y in the plane of a and b, and a Born tensor is that of the atom at its site's listed position, with a row for each direction of the field. An element's sites are numbered in the structure's order.", "The structure's stability wasn't tested in HSE06.", "The remaining notes are on the crystal's structure and ground state.", "In our tests on oxides, the gap in r²SCAN with a U missed measured ones by 0.5 eV on average, and was about as often too wide as too narrow.", "r²SCAN+U can choose the wrong magnetic order, or give one to a crystal that really has none."], "caution": "Some of these results are doubtful; see the notes after them.", "structure": {"cell": {"a": 4.759, "b": 6.994, "c": 7.987, "alpha": 87.37, "beta": 88.47, "gamma": 73.11}, "sites": [["Mn", "1a", -0.0026, 0.0016, 0.0017], ["V", "1a", 0.4259, 0.544, 0.5021], ["P", "1a", 0.4498, 0.1571, 0.7668], ["P", "1a", 0.6073, 0.765, 0.1802], ["P", "1a", 0.8171, 0.7675, 0.6909], ["P", "1a", 0.9941, 0.3765, 0.2733], ["O", "1a", 0.0558, 0.7126, 0.5534], ["O", "1a", 0.0872, 0.1865, 0.1863], ["O", "1a", 0.1675, 0.1089, 0.811], ["O", "1a", 0.2546, 0.4458, 0.3284], ["O", "1a", 0.3701, 0.8104, 0.0524], ["O", "1a", 0.3796, 0.3482, 0.6524], ["O", "1a", 0.4836, 0.7443, 0.3599], ["O", "1a", 0.603, 0.6417, 0.672], ["O", "1a", 0.6279, 0.1717, 0.9162], ["O", "1a", 0.6363, 0.9933, 0.6412], ["O", "1a", 0.7892, 0.38, 0.4287], ["O", "1a", 0.7975, 0.9033, 0.1836], ["O", "1a", 0.8081, 0.5437, 0.1454], ["O", "1a", 0.9334, 0.7574, 0.8618]], "relaxed_in": "r²SCAN+U (U = 1.7 eV on Mn and 1 eV on V)", "starting_structure": "a calculated one from the Materials Project"}, "values": {"electronic_permittivity": 3.55, "refractive_index": 1.88, "principal_refractive_indices": [1.785, 1.88, 1.983], "birefringence": 0.198, "reflectance_below_the_gap": 0.094, "electronic_polarisability_Å3_per_formula_unit": 27.9, "electronic_permittivity_tensor": [[3.84, 0.13, -0.12], [0.13, 3.28, -0.17], [-0.12, -0.17, 3.54]], "born_charges_e": [{"site": "Mn", "mean": 4.0, "tensor": [[4.16, -0.01, -0.56], [0.27, 3.51, -0.28], [0.58, -0.38, 4.33]]}, {"site": "V", "mean": 6.66, "tensor": [[8.09, 0.05, 1.48], [0.74, 5.9, -0.65], [-1.36, -0.63, 6.0]]}, {"site": "P1", "mean": 4.77, "tensor": [[4.2, 0.58, 0.05], [-0.21, 5.45, -1.12], [-0.62, -1.46, 4.68]]}, {"site": "P2", "mean": 4.36, "tensor": [[4.67, 0.29, -0.24], [0.44, 3.61, -1.77], [-0.99, -1.66, 4.8]]}, {"site": "P3", "mean": 4.59, "tensor": [[5.77, 0.2, -0.93], [-0.18, 4.42, 1.22], [0.56, 1.49, 3.58]]}, {"site": "P4", "mean": 4.41, "tensor": [[5.84, 0.29, -0.58], [-0.23, 3.66, 0.78], [0.64, 0.8, 3.74]]}, {"site": "O1", "mean": -2.38, "tensor": [[-3.82, 1.65, 1.38], [1.31, -1.8, -0.82], [1.08, -0.85, -1.5]]}, {"site": "O2", "mean": -1.78, "tensor": [[-1.34, -0.18, -0.07], [-0.16, -2.26, -1.09], [-0.3, -1.03, -1.75]]}, {"site": "O3", "mean": -2.01, "tensor": [[-2.74, -0.64, 0.92], [-0.71, -1.4, 0.54], [1.23, 0.6, -1.89]]}, {"site": "O4", "mean": -2.35, "tensor": [[-3.89, -1.27, -1.9], [-0.62, -1.24, -0.58], [-1.27, -0.75, -1.93]]}, {"site": "O5", "mean": -1.92, "tensor": [[-2.38, 0.64, -0.81], [0.8, -1.4, 0.82], [-0.84, 0.64, -1.98]]}, {"site": "O6", "mean": -2.55, "tensor": [[-1.19, -0.7, 0.46], [-0.76, -3.67, 2.48], [0.72, 2.39, -2.78]]}, {"site": "O7", "mean": -2.17, "tensor": [[-1.7, -0.82, 1.1], [-0.82, -1.75, 1.55], [1.28, 1.48, -3.08]]}, {"site": "O8", "mean": -2.32, "tensor": [[-3.45, -1.46, -1.39], [-1.24, -1.69, -0.91], [-1.16, -0.87, -1.81]]}, {"site": "O9", "mean": -1.86, "tensor": [[-2.05, 0.25, -0.94], [0.6, -1.41, 0.51], [-1.06, 0.41, -2.13]]}, {"site": "O10", "mean": -1.98, "tensor": [[-1.29, 0.44, 0.12], [0.8, -3.41, -0.51], [0.12, -0.56, -1.25]]}, {"site": "O11", "mean": -2.08, "tensor": [[-3.38, 1.16, 1.53], [0.72, -1.3, -0.55], [0.97, -0.61, -1.57]]}, {"site": "O12", "mean": -1.94, "tensor": [[-2.45, -0.99, 0.62], [-1.07, -1.64, 0.59], [1.11, 0.89, -1.72]]}, {"site": "O13", "mean": -1.74, "tensor": [[-1.54, 0.74, -0.05], [0.48, -2.16, 0.44], [-0.24, 0.73, -1.53]]}, {"site": "O14", "mean": -1.72, "tensor": [[-1.51, -0.22, -0.18], [-0.16, -1.43, -0.65], [-0.46, -0.63, -2.21]]}]}, "ground_state": {"method": "r²SCAN+U", "program": "dft", "energy_above_hull_meV_per_atom": 28, "magnetic_order": "ferromagnetic", "kind_of_order_is_decided_in_this_method": false}, "notes_on_the_results": {"notes": ["Where the gap without exact exchange is narrow or closed, as it is here, HSE06's electronic permittivity can be far off.", "The remaining notes are on the crystal's structure and ground state.", "The magnetic order is undecided, since the lowest states are too close to rank with confidence.", "The gap depends on the order: in r²SCAN+U and on the same k-points, another state, with opposed spins and no net moment, has a gap that is 0.06 eV wider."]}, "run_times": {"this_property": ["HSE06 single point (20 atoms, 36 k-points, spin-polarised): 14 min on 16 vCPUs (Intel Xeon).", "HSE06 DFPT permittivity and Born charges with their ground state (20 atoms, 36 k-points, further k-points of its own for the field's response, spin-polarised): 7.0 min on 32 vCPUs (Intel Xeon).", "Together these used 7.4 vCPU-hours."]}}